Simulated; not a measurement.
{"material": "amorphous Zr₀.₉Ta₀.₁O₂.₀₅ on GaN", "family": "amorphous insulators on GaN and silicon carbide", "design": {"channel": "GaN", "host": "Zr", "guest": "Ta", "share": 0.1, "nitrogen": 0}, "what": "one periodic stack of amorphous Zr₀.₉Ta₀.₁O₂.₀₅ and GaN(0001), with two interfaces", "formula": "Ga120Ta4Zr31H18N120O81", "method": "Quenched from the melt with the learned potential PET-MAD, and partly relaxed in r²SCAN with the channel's inner planes held. The barriers use this stack's line-up, HSE06 edges for the channel, and dielectric-dependent PBE0 edges for the vibrating glass. The channel is two mirrored halves, whose backs are capped with hydrogen and face each other across a gap.", "check_against_measurements": {"summary": "Barriers for holes were compared with 18 photoemission values from three groups, mostly of simple oxides on GaN. A change of insulator within one group's values was 0.63 eV off, against 1.03 eV for predicting no change, but among the metal oxides alone it was hardly better than predicting no change. Barriers for electrons failed the same check (1.6 eV off, no better than no change), and oxynitrides, the interface's own dipole and the other properties are unchecked.", "properties": {"barrier for holes": {"bar": "missed, with an error in a change of 0.63 eV, where 0.5 was allowed and predicting no change gives 1.03", "least_change_taken_as_resolved": "0.65 eV"}}, "failed": {"barrier for electrons": "an error in a change of 1.63 eV, against a bar of 0.50 and 1.60 for predicting no change"}}, "known_limit": "Against 12 measured cases on GaN and SiC, ten of this method's conduction edges were within about 0.8 eV, as often high as low. MgO's was about 3 eV too low, and that of an oxide of Al and Ti 1.5 eV too high. So a change in the barrier for electrons between insulators was no better than predicting none.", "caveats": ["By our own rule, a cell is partly crystallised if its cations' strongest Bragg peak is over half a perfect crystal's. Glassy ones have 0.15 to 0.4 of it, and some lie between.", "The hybrid's gaps of these glasses can miss those of real films by about 2 eV either way. Silica's is 9.9 eV against a measured 8.9 (Afanas'ev and Stesmans, 2000), and MgO's barriers on GaN are 2.3 eV for holes and 0.1 for electrons, against a measured 1.2 and 2.8 (Supardan and colleagues, 2019)."], "against_photoemission": "This very pair wasn't compared. In the check's ZrO₂ on GaN, the insulator's conduction edge over the channel's valence edge is 0.32 eV below one group's measured value, and the barrier for holes is 0.75 eV above one group's measured value. This design may miss by another amount.", "quench_ps": 13.8, "partly_crystallised": false, "strongest_bragg_peak_of_the_cations": 0.2, "barriers_ev": {"electrons": 1.247, "holes": 1.045}, "r2scan_gap_at_one_k_point_ev": 2.428, "largest_force_left_ev_angstrom": 0.257, "structure_from_learned_potential": {"lattice_angstrom": [[9.567, 5.524, 0.0], [-9.567, 5.524, 0.0], [0.0, 0.0, 45.122]], "sites_fractional": [["Ga", 0.9981, 0.5003, 0.6229], ["Ga", 0.1639, 0.8325, 0.6202], ["Ga", 0.9985, 0.0009, 0.6209], ["Ga", 0.1599, 0.3292, 0.6206], ["Ga", 0.3301, 0.6673, 0.6205], ["Ga", 0.3336, 0.1681, 0.623], ["Ga", 0.4956, 0.5001, 0.6196], ["Ga", 0.6646, 0.8351, 0.6226], ["Ga", 0.4977, 0.0022, 0.6227], ["Ga", 0.6677, 0.3403, 0.6241], ["Ga", 0.8309, 0.6665, 0.6196], ["Ga", 0.8329, 0.1674, 0.624], ["N", 0.1626, 0.6649, 0.607], ["N", 0.3315, 0.0003, 0.6078], ["N", 0.167, 0.1664, 0.6075], ["N", 0.3275, 0.4979, 0.6071], ["N", 0.4975, 0.8352, 0.6078], ["N", 0.5006, 0.3348, 0.6078], ["N", 0.6634, 0.6687, 0.6073], ["N", 0.8319, 0.0023, 0.6079], ["N", 0.6669, 0.1709, 0.6096], ["N", 0.8328, 0.5006, 0.6073], ["N", 0.9978, 0.8345, 0.6068], ["N", 0.9954, 0.3321, 0.6077], ["Ga", 0.1656, 0.6658, 0.5641], ["Ga", 0.3336, 0.0003, 0.5646], ["Ga", 0.1673, 0.1666, 0.5643], ["Ga", 0.3323, 0.4996, 0.5639], ["Ga", 0.5, 0.834, 0.5646], ["Ga", 0.5006, 0.333, 0.5646], ["Ga", 0.6663, 0.6675, 0.5641], ["Ga", 0.833, 0.0008, 0.5647], ["Ga", 0.6672, 0.1677, 0.5655], ["Ga", 0.8332, 0.4992, 0.5644], ["Ga", 0.9999, 0.8337, 0.5639], ["Ga", 0.9988, 0.3329, 0.5646], ["N", 0.0, 0.5, 0.5501], ["N", 0.1667, 0.8333, 0.5501], ["N", 0.0, 0.0, 0.5501], ["N", 0.1667, 0.3333, 0.5501], ["N", 0.3333, 0.6667, 0.5501], ["N", 0.3333, 0.1667, 0.5501], ["N", 0.5, 0.5, 0.5501], ["N", 0.6667, 0.8333, 0.5501], ["N", 0.5, 0.0, 0.5501], ["N", 0.6667, 0.3333, 0.5501], ["N", 0.8333, 0.6667, 0.5501], ["N", 0.8333, 0.1667, 0.5501], ["Ga", 0.0, 0.5, 0.5067], ["Ga", 0.1667, 0.8333, 0.5067], ["Ga", 0.0, 0.0, 0.5067], ["Ga", 0.1667, 0.3333, 0.5067], ["Ga", 0.3333, 0.6667, 0.5067], ["Ga", 0.3333, 0.1667, 0.5067], ["Ga", 0.5, 0.5, 0.5067], ["Ga", 0.6667, 0.8333, 0.5067], ["Ga", 0.5, 0.0, 0.5067], ["Ga", 0.6667, 0.3333, 0.5067], ["Ga", 0.8333, 0.6667, 0.5067], ["Ga", 0.8333, 0.1667, 0.5067], ["N", 0.1667, 0.6667, 0.4925], ["N", 0.3333, 1.0, 0.4925], ["N", 0.1667, 0.1667, 0.4925], ["N", 0.3333, 0.5, 0.4925], ["N", 0.5, 0.8333, 0.4925], ["N", 0.5, 0.3333, 0.4925], ["N", 0.6667, 0.6667, 0.4925], ["N", 0.8333, 1.0, 0.4925], ["N", 0.6667, 0.1667, 0.4925], ["N", 0.8333, 0.5, 0.4925], ["N", 0.0, 0.8333, 0.4925], ["N", 1.0, 0.3333, 0.4925], ["Ga", 0.1667, 0.6667, 0.4491], ["Ga", 0.3333, 1.0, 0.4491], ["Ga", 0.1667, 0.1667, 0.4491], ["Ga", 0.3333, 0.5, 0.4491], ["Ga", 0.5, 0.8333, 0.4491], ["Ga", 0.5, 0.3333, 0.4491], ["Ga", 0.6667, 0.6667, 0.4491], ["Ga", 0.8333, 1.0, 0.4491], ["Ga", 0.6667, 0.1667, 0.4491], ["Ga", 0.8333, 0.5, 0.4491], ["Ga", 0.0, 0.8333, 0.4491], ["Ga", 1.0, 0.3333, 0.4491], ["N", 0.0, 0.5, 0.4349], ["N", 0.1667, 0.8333, 0.4349], ["N", 0.0, 0.0, 0.4349], ["N", 0.1667, 0.3333, 0.4349], ["N", 0.3333, 0.6667, 0.4349], ["N", 0.3333, 0.1667, 0.4349], ["N", 0.5, 0.5, 0.4349], ["N", 0.6667, 0.8333, 0.4349], ["N", 0.5, 0.0, 0.4349], ["N", 0.6667, 0.3333, 0.4349], ["N", 0.8333, 0.6667, 0.4349], ["N", 0.8333, 0.1667, 0.4349], ["Ga", 0.0, 0.5, 0.3916], ["Ga", 0.1667, 0.8333, 0.3916], ["Ga", 0.0, 0.0, 0.3916], ["Ga", 0.1667, 0.3333, 0.3916], ["Ga", 0.3333, 0.6667, 0.3916], ["Ga", 0.3333, 0.1667, 0.3916], ["Ga", 0.5, 0.5, 0.3916], ["Ga", 0.6667, 0.8333, 0.3916], ["Ga", 0.5, 0.0, 0.3916], ["Ga", 0.6667, 0.3333, 0.3916], ["Ga", 0.8333, 0.6667, 0.3916], ["Ga", 0.8333, 0.1667, 0.3916], ["N", 0.1667, 0.6667, 0.3774], ["N", 0.3333, 1.0, 0.3774], ["N", 0.1667, 0.1667, 0.3774], ["N", 0.3333, 0.5, 0.3774], ["N", 0.5, 0.8333, 0.3774], ["N", 0.5, 0.3333, 0.3774], ["N", 0.6667, 0.6667, 0.3774], ["N", 0.8333, 1.0, 0.3774], ["N", 0.6667, 0.1667, 0.3774], ["N", 0.8333, 0.5, 0.3774], ["N", 0.0, 0.8333, 0.3774], ["N", 1.0, 0.3333, 0.3774], ["H", 0.3333, 1.0, 0.3548], ["H", 0.1667, 0.1667, 0.3548], ["H", 0.3333, 0.5, 0.3548], ["H", 0.5, 0.8333, 0.3548], ["H", 0.6667, 0.6667, 0.3548], ["H", 0.6667, 0.1667, 0.3548], ["H", 0.8333, 0.5, 0.3548], ["H", 0.0, 0.8333, 0.3548], ["H", 1.0, 0.3333, 0.3548], ["Ga", 0.9991, 0.5001, 0.9999], ["Ga", 0.1615, 0.8287, 0.0005], ["Ga", 0.0008, 0.9995, 0.0018], ["Ga", 0.1635, 0.3312, 0.0002], ["Ga", 0.3313, 0.6676, 0.9993], ["Ga", 0.3367, 0.1691, 0.0002], ["Ga", 0.4973, 0.5052, 0.999], ["Ga", 0.6635, 0.8331, 0.9995], ["Ga", 0.4971, 0.9977, 0.0035], ["Ga", 0.6656, 0.3336, 0.0004], ["Ga", 0.8245, 0.664, 0.0007], ["Ga", 0.8277, 0.1633, 0.0], ["N", 0.1641, 0.6648, 0.0148], ["N", 0.3282, 0.9984, 0.0139], ["N", 0.1687, 0.1672, 0.0144], ["N", 0.3278, 0.4987, 0.0135], ["N", 0.4977, 0.8302, 0.0151], ["N", 0.4997, 0.3382, 0.0137], ["N", 0.662, 0.6681, 0.0149], ["N", 0.8323, 0.9993, 0.0136], ["N", 0.6654, 0.1676, 0.0151], ["N", 0.8326, 0.5005, 0.0136], ["N", 0.9954, 0.8299, 0.0147], ["N", 0.9954, 0.3304, 0.0136], ["Ga", 0.1667, 0.6663, 0.0576], ["Ga", 0.332, 0.9997, 0.0577], ["Ga", 0.1674, 0.1672, 0.0577], ["Ga", 0.3329, 0.5001, 0.057], ["Ga", 0.4997, 0.8319, 0.0579], ["Ga", 0.5001, 0.3346, 0.0572], ["Ga", 0.666, 0.667, 0.0577], ["Ga", 0.8328, 0.9996, 0.0574], ["Ga", 0.6673, 0.1675, 0.0581], ["Ga", 0.8337, 0.5003, 0.0573], ["Ga", 0.9994, 0.8325, 0.0577], ["Ga", 0.9995, 0.333, 0.0572], ["N", 0.0, 0.5, 0.0717], ["N", 0.1667, 0.8333, 0.0717], ["N", 0.0, 0.0, 0.0717], ["N", 0.1667, 0.3333, 0.0717], ["N", 0.3333, 0.6667, 0.0717], ["N", 0.3333, 0.1667, 0.0717], ["N", 0.5, 0.5, 0.0717], ["N", 0.6667, 0.8333, 0.0717], ["N", 0.5, 0.0, 0.0717], ["N", 0.6667, 0.3333, 0.0717], ["N", 0.8333, 0.6667, 0.0717], ["N", 0.8333, 0.1667, 0.0717], ["Ga", 0.0, 0.5, 0.1151], ["Ga", 0.1667, 0.8333, 0.1151], ["Ga", 0.0, 0.0, 0.1151], ["Ga", 0.1667, 0.3333, 0.1151], ["Ga", 0.3333, 0.6667, 0.1151], ["Ga", 0.3333, 0.1667, 0.1151], ["Ga", 0.5, 0.5, 0.1151], ["Ga", 0.6667, 0.8333, 0.1151], ["Ga", 0.5, 0.0, 0.1151], ["Ga", 0.6667, 0.3333, 0.1151], ["Ga", 0.8333, 0.6667, 0.1151], ["Ga", 0.8333, 0.1667, 0.1151], ["N", 0.1667, 0.6667, 0.1293], ["N", 0.3333, 1.0, 0.1293], ["N", 0.1667, 0.1667, 0.1293], ["N", 0.3333, 0.5, 0.1293], ["N", 0.5, 0.8333, 0.1293], ["N", 0.5, 0.3333, 0.1293], ["N", 0.6667, 0.6667, 0.1293], ["N", 0.8333, 1.0, 0.1293], ["N", 0.6667, 0.1667, 0.1293], ["N", 0.8333, 0.5, 0.1293], ["N", 0.0, 0.8333, 0.1293], ["N", 1.0, 0.3333, 0.1293], ["Ga", 0.1667, 0.6667, 0.1727], ["Ga", 0.3333, 1.0, 0.1727], ["Ga", 0.1667, 0.1667, 0.1727], ["Ga", 0.3333, 0.5, 0.1727], ["Ga", 0.5, 0.8333, 0.1727], ["Ga", 0.5, 0.3333, 0.1727], ["Ga", 0.6667, 0.6667, 0.1727], ["Ga", 0.8333, 1.0, 0.1727], ["Ga", 0.6667, 0.1667, 0.1727], ["Ga", 0.8333, 0.5, 0.1727], ["Ga", 0.0, 0.8333, 0.1727], ["Ga", 1.0, 0.3333, 0.1727], ["N", 0.0, 0.5, 0.1869], ["N", 0.1667, 0.8333, 0.1869], ["N", 0.0, 0.0, 0.1869], ["N", 0.1667, 0.3333, 0.1869], ["N", 0.3333, 0.6667, 0.1869], ["N", 0.3333, 0.1667, 0.1869], ["N", 0.5, 0.5, 0.1869], ["N", 0.6667, 0.8333, 0.1869], ["N", 0.5, 0.0, 0.1869], ["N", 0.6667, 0.3333, 0.1869], ["N", 0.8333, 0.6667, 0.1869], ["N", 0.8333, 0.1667, 0.1869], ["Ga", 0.0, 0.5, 0.2302], ["Ga", 0.1667, 0.8333, 0.2302], ["Ga", 0.0, 0.0, 0.2302], ["Ga", 0.1667, 0.3333, 0.2302], ["Ga", 0.3333, 0.6667, 0.2302], ["Ga", 0.3333, 0.1667, 0.2302], ["Ga", 0.5, 0.5, 0.2302], ["Ga", 0.6667, 0.8333, 0.2302], ["Ga", 0.5, 0.0, 0.2302], ["Ga", 0.6667, 0.3333, 0.2302], ["Ga", 0.8333, 0.6667, 0.2302], ["Ga", 0.8333, 0.1667, 0.2302], ["N", 0.1667, 0.6667, 0.2444], ["N", 0.3333, 1.0, 0.2444], ["N", 0.1667, 0.1667, 0.2444], ["N", 0.3333, 0.5, 0.2444], ["N", 0.5, 0.8333, 0.2444], ["N", 0.5, 0.3333, 0.2444], ["N", 0.6667, 0.6667, 0.2444], ["N", 0.8333, 1.0, 0.2444], ["N", 0.6667, 0.1667, 0.2444], ["N", 0.8333, 0.5, 0.2444], ["N", 0.0, 0.8333, 0.2444], ["N", 1.0, 0.3333, 0.2444], ["H", 0.3333, 1.0, 0.267], ["H", 0.1667, 0.1667, 0.267], ["H", 0.3333, 0.5, 0.267], ["H", 0.5, 0.8333, 0.267], ["H", 0.6667, 0.6667, 0.267], ["H", 0.6667, 0.1667, 0.267], ["H", 0.8333, 0.5, 0.267], ["H", 0.0, 0.8333, 0.267], ["H", 1.0, 0.3333, 0.267], ["Zr", 0.5251, 0.2634, 0.9285], ["Zr", 0.6545, 0.3288, 0.7535], ["O", 0.6579, 0.8525, 0.958], ["Zr", 0.4551, 0.1414, 0.6948], ["O", 0.8338, 0.4607, 0.7276], ["O", 0.1015, 0.7036, 0.8388], ["O", 0.9125, 0.7746, 0.7699], ["O", 0.8459, 0.311, 0.903], ["O", 0.1467, 0.3157, 0.662], ["O", 0.4766, 0.8372, 0.7123], ["O", 0.0653, 0.7186, 0.7142], ["O", 0.7928, 0.7064, 0.7127], ["O", 0.7275, 0.1948, 0.769], ["O", 0.2231, 0.2872, 0.7131], ["O", 0.0356, 0.1852, 0.9069], ["O", 0.3972, 0.9927, 0.808], ["Zr", 0.966, 0.8066, 0.9379], ["O", 0.7466, 0.7624, 0.8168], ["O", 0.0191, 0.9743, 0.7166], ["O", 0.8142, 0.4878, 0.7847], ["Ta", 0.9172, 0.9947, 0.8888], ["O", 0.0508, 0.3104, 0.7895], ["O", 0.7749, 0.0435, 0.8985], ["O", 0.5816, 0.4644, 0.7655], ["Zr", 0.9804, 0.3216, 0.9328], ["O", 0.5777, 0.4591, 0.9095], ["O", 0.5468, 0.3567, 0.7135], ["O", 0.6545, 0.3275, 0.96], ["O", 0.3048, 0.9738, 0.8704], ["O", 0.5717, 0.2753, 0.799], ["Zr", 0.5705, 0.7737, 0.8083], ["O", 0.0793, 0.9814, 0.9067], ["Zr", 0.4565, 0.9282, 0.877], ["O", 0.3568, 0.1746, 0.6628], ["Zr", 0.9062, 0.1957, 0.7605], ["O", 0.8141, 0.1508, 0.9576], ["O", 0.4861, 0.5537, 0.8131], ["O", 0.314, 0.9564, 0.7087], ["O", 0.8018, 0.8189, 0.9107], ["O", 0.1186, 0.9956, 0.812], ["Zr", 0.3007, 0.4826, 0.6854], ["O", 0.5142, 0.0, 0.9635], ["O", 0.6316, 0.7692, 0.7607], ["O", 0.127, 0.7952, 0.9598], ["O", 0.1424, 0.4803, 0.9095], ["Zr", 0.3853, 0.3522, 0.7445], ["O", 0.0262, 0.7129, 0.9067], ["Ta", 0.9378, 0.5016, 0.8223], ["O", 0.5308, 0.8427, 0.9109], ["Zr", 0.8282, 0.8596, 0.7434], ["O", 0.4439, 0.8075, 0.8412], ["O", 0.4159, 0.1703, 0.7475], ["O", 0.3345, 0.2432, 0.9024], ["O", 0.6273, 0.1, 0.8556], ["Zr", 0.1058, 0.8354, 0.8705], ["O", 0.5034, 0.0126, 0.664], ["O", 0.9193, 0.0881, 0.8505], ["Zr", 0.9796, 0.6524, 0.7559], ["Zr", 0.9881, 0.8195, 0.6863], ["Zr", 0.922, 0.9512, 0.8162], ["O", 0.3517, 0.1854, 0.958], ["O", 0.4857, 0.5079, 0.6609], ["Zr", 0.6458, 0.5324, 0.6879], ["O", 0.5294, 0.3879, 0.8489], ["O", 0.1391, 0.2971, 0.9591], ["O", 0.8246, 0.6689, 0.6606], ["O", 0.9517, 0.8815, 0.8592], ["O", 0.2876, 0.2512, 0.7847], ["O", 0.6935, 0.9836, 0.8071], ["O", 0.0315, 0.9967, 0.961], ["O", 0.2501, 0.5933, 0.7154], ["O", 0.9825, 0.4779, 0.6632], ["Zr", 0.1723, 0.6598, 0.9324], ["O", 0.8177, 0.5516, 0.8384], ["Zr", 0.6371, 0.4938, 0.8106], ["O", 0.6651, 0.8594, 0.6626], ["O", 0.8378, 0.1661, 0.6666], ["Zr", 0.6497, 0.9864, 0.69], ["Zr", 0.2533, 0.4047, 0.8045], ["O", 0.498, 0.5515, 0.9597], ["Zr", 0.8496, 0.3486, 0.6919], ["O", 0.6844, 0.3737, 0.6656], ["Ta", 0.4288, 0.4085, 0.8786], ["Zr", 0.4359, 0.6802, 0.7419], ["Zr", 0.2602, 0.7642, 0.8051], ["Zr", 0.8409, 0.2222, 0.8651], ["O", 0.0172, 0.4352, 0.8548], ["O", 0.4092, 0.7619, 0.7801], ["O", 0.4734, 0.5458, 0.7149], ["Zr", 0.2608, 0.7704, 0.6936], ["O", 0.9707, 0.2866, 0.7194], ["O", 0.1454, 0.8131, 0.6611], ["O", 0.0117, 0.4899, 0.9584], ["O", 0.8007, 0.6763, 0.9603], ["O", 0.2442, 0.5725, 0.8221], ["O", 0.1889, 0.8444, 0.7719], ["Ta", 0.6381, 0.003, 0.9359], ["Zr", 0.0243, 0.1472, 0.6943], ["O", 0.9224, 0.0283, 0.7739], ["O", 0.003, 0.9974, 0.662], ["Zr", 0.5892, 0.6759, 0.9273], ["O", 0.4415, 0.5837, 0.8909], ["O", 0.2694, 0.7348, 0.8907], ["Zr", 0.175, 0.1623, 0.935], ["O", 0.2671, 0.3867, 0.8548], ["O", 0.8124, 0.0207, 0.7197], ["O", 0.3171, 0.6842, 0.9593], ["O", 0.8107, 0.2974, 0.8248], ["O", 0.3115, 0.6517, 0.6613], ["Zr", 0.2829, 0.0538, 0.7842], ["O", 0.5498, 0.0987, 0.9119], ["Zr", 0.233, 0.5556, 0.8676], ["O", 0.326, 0.4879, 0.7641], ["O", 0.0688, 0.5901, 0.7878], ["O", 0.655, 0.1792, 0.7095], ["Zr", 0.6184, 0.1224, 0.8106]]}, "structure_after_r2scan": {"lattice_angstrom": [[9.567, 5.524, 0.0], [-9.567, 5.524, 0.0], [0.0, 0.0, 45.122]], "sites_fractional": [["Ga", 0.0002, 0.5001, 0.623], ["Ga", 0.1662, 0.8318, 0.6206], ["Ga", 0.0014, 0.0011, 0.6211], ["Ga", 0.1625, 0.3296, 0.6205], ["Ga", 0.3327, 0.6675, 0.6206], ["Ga", 0.3359, 0.1681, 0.6228], ["Ga", 0.4994, 0.5006, 0.6198], ["Ga", 0.6672, 0.8356, 0.6229], ["Ga", 0.5005, 0.0027, 0.6227], ["Ga", 0.6702, 0.3408, 0.6241], ["Ga", 0.8336, 0.668, 0.6206], ["Ga", 0.8347, 0.1672, 0.6239], ["N", 0.165, 0.6647, 0.6072], ["N", 0.3336, 0.9999, 0.608], ["N", 0.1693, 0.1667, 0.6075], ["N", 0.3309, 0.4985, 0.6074], ["N", 0.5002, 0.8356, 0.608], ["N", 0.503, 0.335, 0.6078], ["N", 0.6666, 0.6695, 0.6075], ["N", 0.8345, 0.0024, 0.6081], ["N", 0.6692, 0.1716, 0.6095], ["N", 0.8354, 0.5024, 0.6077], ["N", 0.0004, 0.8344, 0.6072], ["N", 0.9976, 0.3323, 0.6078], ["Ga", 0.1658, 0.6658, 0.5642], ["Ga", 0.3338, 0.0002, 0.5646], ["Ga", 0.1675, 0.1666, 0.5643], ["Ga", 0.3327, 0.4997, 0.5641], ["Ga", 0.5003, 0.8341, 0.5647], ["Ga", 0.5009, 0.3331, 0.5646], ["Ga", 0.6669, 0.6677, 0.5643], ["Ga", 0.8334, 0.0008, 0.5648], ["Ga", 0.6675, 0.1679, 0.5654], ["Ga", 0.8335, 0.4998, 0.5646], ["Ga", 0.0001, 0.8336, 0.5641], ["Ga", 0.999, 0.333, 0.5646], ["N", 0.0, 0.5, 0.5501], ["N", 0.1667, 0.8333, 0.5501], ["N", 0.0, 0.0, 0.5501], ["N", 0.1667, 0.3333, 0.5501], ["N", 0.3333, 0.6667, 0.5501], ["N", 0.3333, 0.1667, 0.5501], ["N", 0.5, 0.5, 0.5501], ["N", 0.6667, 0.8333, 0.5501], ["N", 0.5, 0.0, 0.5501], ["N", 0.6667, 0.3333, 0.5501], ["N", 0.8333, 0.6667, 0.5501], ["N", 0.8333, 0.1667, 0.5501], ["Ga", 0.0, 0.5, 0.5067], ["Ga", 0.1667, 0.8333, 0.5067], ["Ga", 0.0, 0.0, 0.5067], ["Ga", 0.1667, 0.3333, 0.5067], ["Ga", 0.3333, 0.6667, 0.5067], ["Ga", 0.3333, 0.1667, 0.5067], ["Ga", 0.5, 0.5, 0.5067], ["Ga", 0.6667, 0.8333, 0.5067], ["Ga", 0.5, 0.0, 0.5067], ["Ga", 0.6667, 0.3333, 0.5067], ["Ga", 0.8333, 0.6667, 0.5067], ["Ga", 0.8333, 0.1667, 0.5067], ["N", 0.1667, 0.6667, 0.4925], ["N", 0.3333, 1.0, 0.4925], ["N", 0.1667, 0.1667, 0.4925], ["N", 0.3333, 0.5, 0.4925], ["N", 0.5, 0.8333, 0.4925], ["N", 0.5, 0.3333, 0.4925], ["N", 0.6667, 0.6667, 0.4925], ["N", 0.8333, 1.0, 0.4925], ["N", 0.6667, 0.1667, 0.4925], ["N", 0.8333, 0.5, 0.4925], ["N", 0.0, 0.8333, 0.4925], ["N", 1.0, 0.3333, 0.4925], ["Ga", 0.1667, 0.6667, 0.4491], ["Ga", 0.3333, 1.0, 0.4491], ["Ga", 0.1667, 0.1667, 0.4491], ["Ga", 0.3333, 0.5, 0.4491], ["Ga", 0.5, 0.8333, 0.4491], ["Ga", 0.5, 0.3333, 0.4491], ["Ga", 0.6667, 0.6667, 0.4491], ["Ga", 0.8333, 1.0, 0.4491], ["Ga", 0.6667, 0.1667, 0.4491], ["Ga", 0.8333, 0.5, 0.4491], ["Ga", 0.0, 0.8333, 0.4491], ["Ga", 1.0, 0.3333, 0.4491], ["N", 0.0, 0.5, 0.4349], ["N", 0.1667, 0.8333, 0.4349], ["N", 0.0, 0.0, 0.4349], ["N", 0.1667, 0.3333, 0.4349], ["N", 0.3333, 0.6667, 0.4349], ["N", 0.3333, 0.1667, 0.4349], ["N", 0.5, 0.5, 0.4349], ["N", 0.6667, 0.8333, 0.4349], ["N", 0.5, 0.0, 0.4349], ["N", 0.6667, 0.3333, 0.4349], ["N", 0.8333, 0.6667, 0.4349], ["N", 0.8333, 0.1667, 0.4349], ["Ga", 0.0, 0.5, 0.3916], ["Ga", 0.1667, 0.8333, 0.3916], ["Ga", 0.0, 0.0, 0.3916], ["Ga", 0.1667, 0.3333, 0.3916], ["Ga", 0.3333, 0.6667, 0.3916], ["Ga", 0.3333, 0.1667, 0.3916], ["Ga", 0.5, 0.5, 0.3916], ["Ga", 0.6667, 0.8333, 0.3916], ["Ga", 0.5, 0.0, 0.3916], ["Ga", 0.6667, 0.3333, 0.3916], ["Ga", 0.8333, 0.6667, 0.3916], ["Ga", 0.8333, 0.1667, 0.3916], ["N", 0.1667, 0.6667, 0.3774], ["N", 0.3333, 1.0, 0.3774], ["N", 0.1667, 0.1667, 0.3774], ["N", 0.3333, 0.5, 0.3774], ["N", 0.5, 0.8333, 0.3774], ["N", 0.5, 0.3333, 0.3774], ["N", 0.6667, 0.6667, 0.3774], ["N", 0.8333, 1.0, 0.3774], ["N", 0.6667, 0.1667, 0.3774], ["N", 0.8333, 0.5, 0.3774], ["N", 0.0, 0.8333, 0.3774], ["N", 1.0, 0.3333, 0.3774], ["H", 0.3333, 1.0, 0.3548], ["H", 0.1667, 0.1667, 0.3548], ["H", 0.3333, 0.5, 0.3548], ["H", 0.5, 0.8333, 0.3548], ["H", 0.6667, 0.6667, 0.3548], ["H", 0.6667, 0.1667, 0.3548], ["H", 0.8333, 0.5, 0.3548], ["H", 0.0, 0.8333, 0.3548], ["H", 1.0, 0.3333, 0.3548], ["Ga", 0.002, 0.4992, 0.9992], ["Ga", 0.1632, 0.8278, 0.0002], ["Ga", 0.0034, 0.9988, 0.0011], ["Ga", 0.166, 0.3298, 0.9995], ["Ga", 0.3338, 0.6676, 0.9993], ["Ga", 0.339, 0.1685, 0.9996], ["Ga", 0.4999, 0.5053, 0.9985], ["Ga", 0.6664, 0.8335, 0.9994], ["Ga", 0.5003, 0.9977, 0.003], ["Ga", 0.6675, 0.3332, 0.0001], ["Ga", 0.8268, 0.6639, 0.0006], ["Ga", 0.8308, 0.1637, 0.9995], ["N", 0.1659, 0.664, 0.0146], ["N", 0.331, 0.9981, 0.0135], ["N", 0.171, 0.1664, 0.0141], ["N", 0.3299, 0.4981, 0.0133], ["N", 0.5004, 0.8304, 0.015], ["N", 0.5016, 0.3379, 0.0134], ["N", 0.6642, 0.6682, 0.0148], ["N", 0.8354, 0.9998, 0.0135], ["N", 0.6684, 0.1678, 0.015], ["N", 0.8353, 0.5001, 0.0133], ["N", 0.9976, 0.8297, 0.0146], ["N", 0.9986, 0.3301, 0.0133], ["Ga", 0.1667, 0.6661, 0.0574], ["Ga", 0.3323, 0.9997, 0.0574], ["Ga", 0.1676, 0.1671, 0.0574], ["Ga", 0.333, 0.4999, 0.0568], ["Ga", 0.5, 0.832, 0.0578], ["Ga", 0.5002, 0.3346, 0.057], ["Ga", 0.666, 0.667, 0.0576], ["Ga", 0.8333, 0.9998, 0.0572], ["Ga", 0.6677, 0.1675, 0.0579], ["Ga", 0.8341, 0.5003, 0.0571], ["Ga", 0.9996, 0.8326, 0.0576], ["Ga", 0.9999, 0.333, 0.057], ["N", 0.0, 0.5, 0.0717], ["N", 0.1667, 0.8333, 0.0717], ["N", 0.0, 0.0, 0.0717], ["N", 0.1667, 0.3333, 0.0717], ["N", 0.3333, 0.6667, 0.0717], ["N", 0.3333, 0.1667, 0.0717], ["N", 0.5, 0.5, 0.0717], ["N", 0.6667, 0.8333, 0.0717], ["N", 0.5, 0.0, 0.0717], ["N", 0.6667, 0.3333, 0.0717], ["N", 0.8333, 0.6667, 0.0717], ["N", 0.8333, 0.1667, 0.0717], ["Ga", 0.0, 0.5, 0.1151], ["Ga", 0.1667, 0.8333, 0.1151], ["Ga", 0.0, 0.0, 0.1151], ["Ga", 0.1667, 0.3333, 0.1151], ["Ga", 0.3333, 0.6667, 0.1151], ["Ga", 0.3333, 0.1667, 0.1151], ["Ga", 0.5, 0.5, 0.1151], ["Ga", 0.6667, 0.8333, 0.1151], ["Ga", 0.5, 0.0, 0.1151], ["Ga", 0.6667, 0.3333, 0.1151], ["Ga", 0.8333, 0.6667, 0.1151], ["Ga", 0.8333, 0.1667, 0.1151], ["N", 0.1667, 0.6667, 0.1293], ["N", 0.3333, 1.0, 0.1293], ["N", 0.1667, 0.1667, 0.1293], ["N", 0.3333, 0.5, 0.1293], ["N", 0.5, 0.8333, 0.1293], ["N", 0.5, 0.3333, 0.1293], ["N", 0.6667, 0.6667, 0.1293], ["N", 0.8333, 1.0, 0.1293], ["N", 0.6667, 0.1667, 0.1293], ["N", 0.8333, 0.5, 0.1293], ["N", 0.0, 0.8333, 0.1293], ["N", 1.0, 0.3333, 0.1293], ["Ga", 0.1667, 0.6667, 0.1727], ["Ga", 0.3333, 1.0, 0.1727], ["Ga", 0.1667, 0.1667, 0.1727], ["Ga", 0.3333, 0.5, 0.1727], ["Ga", 0.5, 0.8333, 0.1727], ["Ga", 0.5, 0.3333, 0.1727], ["Ga", 0.6667, 0.6667, 0.1727], ["Ga", 0.8333, 1.0, 0.1727], ["Ga", 0.6667, 0.1667, 0.1727], ["Ga", 0.8333, 0.5, 0.1727], ["Ga", 0.0, 0.8333, 0.1727], ["Ga", 1.0, 0.3333, 0.1727], ["N", 0.0, 0.5, 0.1869], ["N", 0.1667, 0.8333, 0.1869], ["N", 0.0, 0.0, 0.1869], ["N", 0.1667, 0.3333, 0.1869], ["N", 0.3333, 0.6667, 0.1869], ["N", 0.3333, 0.1667, 0.1869], ["N", 0.5, 0.5, 0.1869], ["N", 0.6667, 0.8333, 0.1869], ["N", 0.5, 0.0, 0.1869], ["N", 0.6667, 0.3333, 0.1869], ["N", 0.8333, 0.6667, 0.1869], ["N", 0.8333, 0.1667, 0.1869], ["Ga", 0.0, 0.5, 0.2302], ["Ga", 0.1667, 0.8333, 0.2302], ["Ga", 0.0, 0.0, 0.2302], ["Ga", 0.1667, 0.3333, 0.2302], ["Ga", 0.3333, 0.6667, 0.2302], ["Ga", 0.3333, 0.1667, 0.2302], ["Ga", 0.5, 0.5, 0.2302], ["Ga", 0.6667, 0.8333, 0.2302], ["Ga", 0.5, 0.0, 0.2302], ["Ga", 0.6667, 0.3333, 0.2302], ["Ga", 0.8333, 0.6667, 0.2302], ["Ga", 0.8333, 0.1667, 0.2302], ["N", 0.1667, 0.6667, 0.2444], ["N", 0.3333, 1.0, 0.2444], ["N", 0.1667, 0.1667, 0.2444], ["N", 0.3333, 0.5, 0.2444], ["N", 0.5, 0.8333, 0.2444], ["N", 0.5, 0.3333, 0.2444], ["N", 0.6667, 0.6667, 0.2444], ["N", 0.8333, 1.0, 0.2444], ["N", 0.6667, 0.1667, 0.2444], ["N", 0.8333, 0.5, 0.2444], ["N", 0.0, 0.8333, 0.2444], ["N", 1.0, 0.3333, 0.2444], ["H", 0.3333, 1.0, 0.267], ["H", 0.1667, 0.1667, 0.267], ["H", 0.3333, 0.5, 0.267], ["H", 0.5, 0.8333, 0.267], ["H", 0.6667, 0.6667, 0.267], ["H", 0.6667, 0.1667, 0.267], ["H", 0.8333, 0.5, 0.267], ["H", 0.0, 0.8333, 0.267], ["H", 1.0, 0.3333, 0.267], ["Zr", 0.5295, 0.2594, 0.9279], ["Zr", 0.6471, 0.3108, 0.7534], ["O", 0.6669, 0.8535, 0.9579], ["Zr", 0.4555, 0.1382, 0.6945], ["O", 0.8301, 0.4533, 0.7274], ["O", 0.1187, 0.7009, 0.8389], ["O", 0.9216, 0.7809, 0.7739], ["O", 0.8541, 0.301, 0.9018], ["O", 0.1527, 0.3172, 0.6619], ["O", 0.4807, 0.8362, 0.7129], ["O", 0.0694, 0.7127, 0.7153], ["O", 0.8129, 0.6988, 0.717], ["O", 0.7363, 0.1909, 0.7692], ["O", 0.2297, 0.2867, 0.7125], ["O", 0.0423, 0.1807, 0.9054], ["O", 0.4072, 0.9728, 0.8143], ["Zr", 0.9686, 0.8021, 0.9373], ["O", 0.7408, 0.7358, 0.8177], ["O", 0.0246, 0.975, 0.7168], ["O", 0.8056, 0.4733, 0.7851], ["Ta", 0.9244, 0.9879, 0.8869], ["O", 0.0526, 0.3143, 0.7889], ["O", 0.7841, 0.0353, 0.8978], ["O", 0.5818, 0.4519, 0.767], ["Zr", 0.9932, 0.3223, 0.9313], ["O", 0.5858, 0.4507, 0.9086], ["O", 0.5496, 0.3541, 0.7134], ["O", 0.656, 0.3239, 0.9598], ["O", 0.3163, 0.9768, 0.8729], ["O", 0.5425, 0.2273, 0.7954], ["Zr", 0.568, 0.7625, 0.8105], ["O", 0.0855, 0.9758, 0.9059], ["Zr", 0.4653, 0.9262, 0.8769], ["O", 0.3575, 0.1727, 0.6627], ["Zr", 0.9125, 0.1923, 0.7602], ["O", 0.8235, 0.1525, 0.9572], ["O", 0.4836, 0.5465, 0.8116], ["O", 0.3135, 0.9519, 0.7071], ["O", 0.8076, 0.8117, 0.9096], ["O", 0.1415, 0.99, 0.8138], ["Zr", 0.3107, 0.4833, 0.685], ["O", 0.5255, 0.0015, 0.9634], ["O", 0.6407, 0.7626, 0.7603], ["O", 0.1299, 0.792, 0.9598], ["O", 0.1508, 0.4827, 0.9082], ["Zr", 0.389, 0.3491, 0.7443], ["O", 0.0298, 0.7074, 0.9069], ["Ta", 0.9468, 0.4964, 0.8213], ["O", 0.5386, 0.8416, 0.9113], ["Zr", 0.8364, 0.8639, 0.744], ["O", 0.448, 0.7739, 0.8464], ["O", 0.4165, 0.1658, 0.7454], ["O", 0.3404, 0.2429, 0.9013], ["O", 0.6398, 0.089, 0.8559], ["Zr", 0.1203, 0.8307, 0.871], ["O", 0.5107, 0.0145, 0.6639], ["O", 0.9254, 0.0743, 0.8488], ["Zr", 0.9552, 0.637, 0.7537], ["Zr", 0.9979, 0.8202, 0.6872], ["Zr", 0.9431, 0.9228, 0.8137], ["O", 0.3547, 0.1815, 0.9574], ["O", 0.4943, 0.5069, 0.6612], ["Zr", 0.653, 0.5309, 0.689], ["O", 0.545, 0.3976, 0.8474], ["O", 0.1445, 0.2925, 0.9584], ["O", 0.8287, 0.6749, 0.6618], ["O", 0.9598, 0.8682, 0.8583], ["O", 0.29, 0.2469, 0.7842], ["O", 0.6877, 0.9676, 0.8067], ["O", 0.0362, 0.9936, 0.9605], ["O", 0.2591, 0.5893, 0.7155], ["O", 0.9844, 0.4765, 0.6634], ["Zr", 0.1785, 0.6589, 0.9322], ["O", 0.8372, 0.5563, 0.8379], ["Zr", 0.6547, 0.5168, 0.8108], ["O", 0.6681, 0.8578, 0.663], ["O", 0.8384, 0.1648, 0.6664], ["Zr", 0.6525, 0.9847, 0.6904], ["Zr", 0.2568, 0.4017, 0.8036], ["O", 0.5028, 0.5487, 0.9591], ["Zr", 0.8521, 0.344, 0.6917], ["O", 0.6879, 0.3748, 0.6656], ["Ta", 0.4396, 0.4089, 0.8777], ["Zr", 0.4447, 0.6791, 0.7424], ["Zr", 0.2621, 0.7656, 0.8025], ["Zr", 0.8549, 0.2163, 0.8637], ["O", 0.026, 0.4297, 0.8534], ["O", 0.4175, 0.7562, 0.7811], ["O", 0.4841, 0.5468, 0.7149], ["Zr", 0.2639, 0.7644, 0.6943], ["O", 0.974, 0.2828, 0.7187], ["O", 0.1474, 0.8076, 0.6614], ["O", 0.0182, 0.4862, 0.9579], ["O", 0.8044, 0.6743, 0.9602], ["O", 0.2408, 0.567, 0.8195], ["O", 0.2282, 0.8721, 0.771], ["Ta", 0.6491, 0.0057, 0.9355], ["Zr", 0.0343, 0.1491, 0.6939], ["O", 0.9261, 0.0244, 0.7759], ["O", 0.0091, 0.9974, 0.6621], ["Zr", 0.5963, 0.678, 0.9273], ["O", 0.4525, 0.5814, 0.8914], ["O", 0.2734, 0.7379, 0.891], ["Zr", 0.1797, 0.1574, 0.9337], ["O", 0.2802, 0.3937, 0.8539], ["O", 0.8151, 0.0173, 0.7205], ["O", 0.3232, 0.6842, 0.9593], ["O", 0.8109, 0.2934, 0.8251], ["O", 0.3168, 0.6509, 0.6614], ["Zr", 0.3219, 0.071, 0.7869], ["O", 0.5607, 0.0965, 0.9115], ["Zr", 0.2485, 0.5657, 0.8652], ["O", 0.3293, 0.4835, 0.7632], ["O", 0.0631, 0.5995, 0.7854], ["O", 0.656, 0.1764, 0.71], ["Zr", 0.6263, 0.1106, 0.811]]}, "definitions": "The barrier for holes is the channel's valence edge less the insulator's, and that for electrons is the insulator's conduction edge less the channel's. By our own rule, the glass's valence edge passes over one filled level for every 20 anions, which in oxides usually puts it 0.2 to 0.7 eV under the highest, and with nitrogen can put it further. Its conduction edge passes over up to as many empty levels that are spread over fewer than ten atoms.", "run_times": ["r²SCAN and HSE06 on the channel's crystal (4 atoms): 11 s on 16 vCPUs (Intel Xeon).", "melt, quench and vibrations of the glass with PET-MAD, 6 runs (107 atoms): 2,308 to 2,404 s each on 4 vCPUs (AMD EPYC).", "r²SCAN relaxation of the glass in the DFT code, 6 runs (107 atoms): 113 to 614 s each on 16 vCPUs (AMD EPYC, Intel Xeon).", "levels of the glass in the DFT code, once with HSE06 and twice with dielectric-dependent PBE0, 6 runs (107 atoms): 336 to 632 s each on 16 vCPUs (AMD EPYC, Intel Xeon).", "melt and quench of the insulator on the channel with PET-MAD, 10 runs (284 atoms): 1,248 to 1,558 s each on 16 vCPUs (AMD EPYC, Intel Xeon).", "r²SCAN relaxation of the stack in the DFT code, 10 runs (374 atoms): 373 to 942 s each on 16 vCPUs (AMD EPYC, Intel Xeon)."]}